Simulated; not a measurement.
{"material": "amorphous Sb₃₁As₅Te₆₄", "family": "selector and phase-change alloys", "design": {"base": "Te", "second": "Sb", "second_percent": 31, "third": "As", "third_percent": 5, "fourth": null, "fourth_percent": 0}, "nominal_atomic_percent": {"As": 5.0, "Sb": 31.0, "Te": 64.0}, "method": "One cell of this glass, which learned potentials quenched from the melt and DFT then relaxed. One cell's values scatter about the glass's. The melts were cooled under a load, which was chosen to bring six trial glasses near their measured densities. So fast a quench leaves more disorder than a real glass has, and the composition may really crystallise or unmix. The cells were relaxed in r²SCAN+rVV10 at one k-point, without spin, first by VASP and then more tightly by our DFT code, which moved this cell's atoms by up to 1.55 Å. The density, the neighbours, the spectrum and HSE06's levels are our DFT code's, of the cells as it left them. The moduli, the formation energy and any dielectric constant are VASP's, of the cells as VASP had left them. A cell counts as relaxed if no force is over 0.15 eV/Å. A learned potential proposes how the ions follow a strain or a field, and directions in which it slides are pinned. That can leave one cell's modulus a fifth too high. The moduli are Voigt's averages, an upper bound. Neighbours are counted within 0.4 Å of the sum of their covalent radii but not across four-membered rings, and their means are over the atoms. The mean bond length averages each kind of bond's median. The formation energy is from the elements' crystals and molecules, whose runs had their own cutoff and k-meshes, with no correction. The electrons' responses are plain r²SCAN's. The spectrum is our DFT code's, of independent electrons on a 2×2×2 mesh, with the empty bands raised by HSE06's shift. Tauc's line is fitted where α is 100,000 to 400,000 per cm. The index is at 1550 nm, from that spectrum alone. The index leaves out the defects' absorption, below the Tauc gap or under 0.25 eV in r²SCAN. A nearly gapless cell's index can be a fifth from the others'. In plain r²SCAN this cell's gap is 0.61 eV at Γ, but 0.55 eV on the spectrum's mesh, so a gap at Γ overstates its band gap.", "check_against_measurements": {"summary": "Against measurements on chalcogenide films and glasses, this method's mean error, and its root-mean-square error in a change, were: density 3% low and 4% (32 cases, and 1 with no value); Young's modulus 14% low and 20% (32 cases); index 7% high and 11% (18 cases); dielectric constant κ 4% high and 24% (8 cases, and 2 with no value); Tauc gap 22% low and 29% (27 cases). Over amorphous materials of all sorts, they were 1% high and 2% for 50 bond lengths, and 1% high and 13% for 53 coordination numbers. Between like materials the Tauc gap did no better than predicting no change. There were too few cases to judge dielectric constant κ. No formation energy or thermal conductivity was compared. The check didn't have our DFT code's relaxation, spectra and levels, so the errors with those are untested.", "properties": {"density": {"bar": "met", "least_change_taken_as_resolved": "10%"}, "Young's modulus": {"bar": "missed, with an error in a change of 20%, against a bar of 13% and 44% for predicting no change", "least_change_taken_as_resolved": "22%"}, "refractive index": {"bar": "missed, with an error in a change of 11%, against a bar of 3.5% and 22% for predicting no change", "least_change_taken_as_resolved": "13%"}, "mean bond length": {"bar": "missed, with an error in a change of 2.7% among films, against a bar of 2% and 22% for predicting no change", "least_change_taken_as_resolved": "4%"}, "mean coordination number": {"bar": "missed, with an error in a change of 13% (15% among films), against a bar of 10% and 69% for predicting no change", "least_change_taken_as_resolved": "17%"}}, "failed": {"Tauc gap, between like materials": "an error in a change of 29%, against a bar of 9% and 24% for predicting no change"}}, "atoms_in_the_cell": {"As": 5, "Sb": 31, "Te": 64}, "density_g_per_cm3": 5.821, "youngs_modulus_gpa": null, "mean_coordination": 2.6, "mean_bond_length_angstrom": 2.847, "formation_energy_ev_per_atom": 0.028, "refractive_index": 4.803, "tauc_gap_ev": 0.691, "bulk_modulus_gpa": null, "shear_modulus_gpa": null, "hse06_gap_between_levels_at_gamma_ev": 0.873, "failures": ["It gave no response to a field. As VASP had left it, its gap in r²SCAN is under 0.25 eV, which is too narrow for a finite field."], "structure_from_the_learned_potential": {"cubic_cell_side_angstrom": 14.941, "positions_angstrom": {"As": [[12.939, 7.886, 13.407], [13.799, 0.875, 3.194], [8.37, 1.288, 11.742], [4.855, 14.586, 7.217], [10.463, 12.879, 6.993]], "Sb": [[7.131, 7.501, 8.132], [1.245, 13.09, 5.899], [13.435, 6.706, 5.811], [12.341, 2.038, 7.822], [0.098, 14.812, 12.084], [12.316, 12.012, 3.95], [9.545, 9.483, 4.212], [1.455, 9.407, 12.919], [2.518, 5.648, 5.584], [3.562, 2.542, 2.34], [2.792, 3.756, 13.558], [7.7, 13.864, 12.91], [11.621, 12.296, 13.641], [7.825, 11.945, 1.652], [9.333, 5.856, 11.864], [6.869, 3.772, 14.751], [1.344, 5.898, 10.448], [4.393, 11.156, 7.92], [4.59, 10.398, 0.353], [8.917, 11.106, 8.344], [10.781, 0.534, 10.803], [10.213, 1.043, 4.899], [13.565, 3.799, 13.235], [12.723, 12.439, 9.336], [4.584, 0.035, 14.126], [12.416, 4.395, 2.347], [9.91, 8.654, 10.906], [9.091, 6.935, 1.323], [3.326, 1.775, 9.482], [8.925, 4.397, 7.872], [1.048, 12.654, 1.796]], "Te": [[5.02, 12.835, 1.716], [0.149, 10.909, 3.872], [4.13, 4.943, 0.958], [1.964, 8.679, 9.955], [6.904, 8.949, 11.018], [11.237, 1.579, 2.232], [3.427, 14.144, 10.782], [10.038, 7.021, 8.036], [6.105, 14.475, 4.923], [5.673, 11.433, 10.895], [11.175, 3.705, 5.766], [11.392, 5.535, 0.001], [9.428, 0.235, 7.923], [13.383, 13.803, 1.539], [14.409, 10.798, 7.832], [14.3, 9.556, 0.017], [6.653, 8.677, 2.204], [7.258, 10.443, 14.248], [8.055, 4.518, 2.278], [1.904, 12.198, 9.154], [11.715, 9.934, 6.059], [2.462, 0.812, 6.803], [7.197, 5.055, 10.183], [5.057, 7.588, 4.253], [1.915, 0.704, 14.773], [7.24, 13.236, 9.265], [7.37, 6.56, 13.757], [0.816, 7.978, 6.506], [9.056, 14.199, 0.405], [14.66, 3.236, 0.943], [3.759, 11.796, 5.213], [11.058, 10.382, 1.93], [1.837, 14.717, 3.565], [4.4, 3.379, 4.844], [10.548, 9.353, 13.638], [9.362, 2.668, 13.703], [5.973, 1.259, 1.441], [1.354, 6.545, 2.42], [11.344, 3.31, 10.201], [0.022, 4.179, 5.283], [9.441, 12.953, 4.556], [0.304, 6.078, 13.355], [13.84, 11.73, 11.919], [12.418, 0.446, 13.28], [3.241, 4.923, 8.255], [4.009, 5.918, 11.964], [0.593, 2.662, 11.361], [14.239, 14.8, 9.276], [9.775, 12.478, 11.523], [5.932, 1.734, 8.384], [13.227, 8.601, 10.719], [4.965, 2.331, 12.316], [3.98, 8.334, 7.977], [14.887, 3.364, 7.971], [3.527, 7.773, 14.001], [10.296, 6.776, 4.027], [7.12, 10.015, 6.477], [13.265, 14.735, 5.576], [13.58, 7.265, 3.005], [6.916, 5.471, 6.079], [13.444, 6.111, 9.495], [7.467, 1.968, 4.775], [2.87, 11.757, 13.402], [2.723, 8.857, 3.351]]}}, "structure_relaxed_by_dft": {"cubic_cell_side_angstrom": 15.202, "positions_angstrom": {"As": [[13.257, 7.831, 13.034], [13.684, 0.831, 2.677], [8.703, 1.346, 11.912], [5.092, 15.043, 7.529], [10.576, 13.225, 7.134]], "Sb": [[7.393, 7.626, 8.111], [1.271, 13.455, 7.546], [13.768, 6.319, 5.512], [12.675, 2.006, 7.846], [0.932, 0.0, 12.326], [12.062, 12.053, 4.018], [9.5, 9.138, 4.333], [1.601, 9.293, 13.313], [2.872, 5.598, 5.055], [3.731, 2.338, 2.4], [2.95, 3.733, 13.867], [7.944, 14.199, 13.039], [11.57, 11.965, 13.898], [7.753, 12.163, 1.759], [9.26, 5.955, 11.881], [7.048, 3.769, 14.972], [1.636, 6.24, 10.497], [4.929, 11.312, 8.092], [4.329, 10.558, 0.816], [9.094, 11.391, 8.415], [11.171, 0.625, 11.038], [10.407, 0.993, 5.147], [13.597, 3.299, 13.11], [12.977, 12.848, 9.584], [4.791, 15.076, 14.495], [12.643, 4.272, 2.049], [9.673, 8.799, 11.185], [9.38, 6.818, 1.262], [3.655, 2.725, 9.285], [9.16, 4.514, 7.78], [0.857, 12.823, 2.285]], "Te": [[4.926, 13.159, 1.848], [14.959, 10.959, 4.029], [4.052, 4.79, 1.103], [2.517, 8.97, 10.346], [6.796, 9.035, 11.121], [11.196, 1.637, 2.178], [3.557, 14.899, 11.127], [10.323, 7.064, 8.264], [6.079, 14.989, 5.071], [6.183, 11.679, 11.486], [11.342, 3.72, 5.879], [11.57, 5.61, 15.057], [9.531, 0.29, 8.005], [13.54, 13.756, 1.346], [14.555, 11.203, 8.004], [14.372, 9.383, 14.88], [6.354, 8.705, 2.402], [6.952, 10.422, 14.892], [8.308, 4.43, 2.239], [2.478, 12.521, 9.929], [11.586, 10.062, 6.08], [2.711, 1.051, 7.212], [7.129, 5.349, 10.095], [4.869, 7.917, 4.728], [2.1, 0.569, 15.063], [7.364, 13.439, 9.494], [7.52, 6.57, 14.009], [0.483, 7.89, 6.87], [9.148, 14.258, 0.392], [14.824, 3.21, 0.57], [3.535, 12.313, 5.853], [10.696, 10.462, 2.07], [1.184, 14.979, 4.148], [4.621, 3.406, 4.838], [10.487, 9.324, 13.863], [9.525, 2.726, 13.945], [6.183, 1.198, 1.484], [1.521, 7.313, 2.473], [11.768, 3.363, 10.193], [0.105, 3.912, 5.051], [9.431, 13.252, 4.742], [0.19, 6.189, 12.981], [13.859, 11.916, 12.182], [12.795, 0.58, 13.406], [3.271, 5.203, 7.898], [4.112, 5.987, 12.405], [0.723, 2.738, 11.548], [14.64, 15.12, 9.494], [10.003, 12.759, 11.718], [6.264, 1.951, 8.595], [13.689, 9.161, 10.699], [5.056, 2.257, 12.674], [4.145, 8.579, 7.978], [15.193, 3.38, 7.756], [3.788, 7.873, 14.508], [10.768, 6.669, 3.924], [7.288, 10.461, 6.466], [13.77, 15.111, 5.193], [13.949, 7.33, 2.89], [7.379, 5.785, 5.949], [14.206, 6.774, 9.09], [7.747, 1.977, 4.826], [2.545, 11.81, 14.05], [2.326, 9.427, 4.194]]}}, "structure_as_vasp_had_left_it": {"cubic_cell_side_angstrom": 15.089, "positions_angstrom": {"As": [[13.171, 7.83, 13.425], [13.67, 0.938, 3.163], [8.535, 1.258, 11.881], [4.95, 14.731, 7.295], [10.599, 13.091, 7.188]], "Sb": [[7.197, 7.545, 8.164], [1.298, 13.263, 5.951], [13.613, 6.961, 5.671], [12.494, 2.064, 7.864], [0.099, 15.003, 12.2], [12.314, 12.088, 4.122], [9.618, 9.308, 4.335], [1.671, 9.348, 13.027], [2.527, 5.745, 5.393], [3.426, 2.565, 2.162], [2.83, 4.013, 13.639], [7.858, 14.035, 13.123], [11.711, 11.957, 13.848], [7.838, 12.201, 1.781], [9.368, 5.731, 11.928], [6.883, 3.804, 14.861], [1.506, 5.959, 10.322], [4.541, 11.332, 8.057], [4.596, 10.489, 0.571], [9.049, 11.258, 8.501], [11.027, 0.585, 11.052], [10.208, 1.124, 5.062], [13.759, 3.731, 13.223], [12.821, 12.521, 9.463], [4.529, 15.07, 14.153], [12.678, 4.463, 2.257], [9.944, 8.565, 11.036], [9.166, 6.801, 1.384], [3.546, 1.663, 9.813], [9.024, 4.456, 7.868], [0.858, 12.914, 1.8]], "Te": [[4.999, 13.074, 1.68], [0.099, 11.072, 3.876], [4.071, 5.059, 0.982], [2.232, 8.763, 10.031], [6.964, 8.957, 11.088], [11.198, 1.789, 2.337], [3.518, 14.172, 11.0], [10.146, 7.097, 8.181], [6.042, 14.728, 4.9], [5.854, 11.505, 11.161], [11.253, 3.777, 5.844], [11.369, 5.417, 15.084], [9.693, 0.329, 8.05], [13.238, 13.924, 1.616], [14.564, 10.956, 7.913], [14.528, 9.597, 14.885], [6.608, 8.752, 2.327], [7.332, 10.491, 14.686], [8.025, 4.42, 2.304], [1.95, 12.253, 9.27], [11.787, 9.944, 6.153], [2.549, 0.747, 7.015], [7.218, 5.088, 10.204], [4.986, 7.805, 4.511], [1.826, 0.517, 14.828], [7.308, 13.314, 9.44], [7.53, 6.605, 13.89], [0.873, 8.165, 6.52], [9.183, 14.357, 0.497], [14.819, 3.184, 0.794], [3.815, 12.002, 5.347], [11.042, 10.481, 2.112], [1.672, 14.926, 3.606], [4.069, 3.302, 4.783], [10.733, 9.22, 13.837], [9.398, 2.713, 13.875], [5.874, 1.278, 1.375], [1.471, 7.001, 2.399], [11.527, 3.319, 10.302], [14.992, 4.316, 5.265], [9.533, 13.12, 4.769], [0.407, 6.082, 13.322], [13.915, 11.809, 12.03], [12.688, 0.613, 13.462], [3.203, 4.96, 8.06], [4.213, 6.008, 12.083], [0.646, 2.661, 11.419], [14.27, 14.938, 9.318], [9.886, 12.546, 11.79], [6.036, 1.735, 8.442], [13.356, 8.634, 10.801], [5.004, 2.367, 12.457], [4.077, 8.51, 7.865], [15.076, 3.428, 7.922], [3.902, 7.932, 14.125], [10.469, 6.608, 4.052], [7.291, 10.164, 6.586], [13.269, 15.062, 5.6], [13.855, 7.472, 2.864], [7.085, 5.566, 6.055], [13.827, 6.237, 9.394], [7.464, 2.024, 4.876], [2.869, 11.777, 13.663], [2.685, 9.335, 3.6]]}}, "notes_on_the_results": {"why_null": "Values of youngs_modulus_gpa, bulk_modulus_gpa and shear_modulus_gpa that aren't known to be sound are left out."}, "run_times": ["melt and quench on a learned NEP in LAMMPS, and an anneal on PET-MAD-S 1.6, 6 runs (100 atoms): 632 to 905 s each on 4 vCPUs (Intel Xeon).", "r²SCAN+rVV10 relaxation in our DFT code, 6 runs (100 atoms): 159 to 1,026 s each on 8 vCPUs (AMD EPYC, Intel Xeon).", "r²SCAN optical spectrum and HSE06 levels in our DFT code, 6 runs (100 atoms): 130 to 455 s each on 16 vCPUs (AMD EPYC, Intel Xeon)."]}